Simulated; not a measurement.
{"formula": "FeNiIrZn", "space_group": "I-4m2", "property": "orbital make-up of the electronic states", "method": {"name": "r²SCAN, with Löwdin's projections of the states", "program": "our DFT code", "known_error": "In our tests on 61 crystals, our DFT code and VASP agreed within 0.05 eV on a centre and 1 point on a share nine times in ten, but another choice of orbitals often changes a share by 10 to 60% of itself, and typically moves a centre by 0.1 eV, or by 0.3 for an early metal's d and 0.7 for a metal's p."}, "notes": ["Our DFT code projects the states on free atoms' orbitals, made orthogonal by Löwdin's method, and our own script averages over energy, so counts and shares are approximate.", "A shell's centre is the mean energy of the middle 80% of its filled states, over all its element's atoms, and its marks are the means around their 10% and 90% points. Its count includes its share of the bonds, so a formally empty shell has one too.", "In our tests against measurement (in arXiv:1505.05245 and arXiv:2007.11150), r²SCAN put the d states of Zn and Cd 1.6 to 3.2 eV too high.", "Energies are from the Fermi level, and states are counted down to −12 eV, or −17 for Zn 3d. A shell may have gaps between its marks, so its centre is a mean and needn't be a level. Weight in a distant band can pull a mark far out, and the centre too.", "Densities of states are of both spins, and are converged to about 5%, except beside narrow peaks and in dips. Those at the Fermi level are averaged over about 0.1 eV, so beside a steep edge they take in its tail.", "The rest of the states lies in shells that aren't named, such as most elements' outer s, or in no orbital, as between the atoms. Most metals' empty p shells aren't projected on, so their neighbours' counts and shares take in part of that weight.", "These states are calculated without spin–orbit coupling, which would split Ir 5d.", "The remaining notes are on the crystal's structure and ground state.", "r²SCAN puts the magnetic metals Cr, Fe and Co too low in energy beside many of their compounds, so one that has been made can seem unstable, most of all where that element is among its competing phases.", "r²SCAN can give a metal moments that are too large, or that the real one lacks, and can choose the wrong order."], "structure": {"cell": {"a": 3.976, "c": 6.396}, "sites": [["Fe", "2a", 0, 0, 0], ["Ni", "2c", 0, 0.5, 0.25], ["Ir", "2d", 0, 0.5, 0.75], ["Zn", "2b", 0, 0, 0.5]], "relaxed_in": "r²SCAN", "starting_structure": "a calculated one from the Alexandria database"}, "values": {"filled_shells": {"Fe 3d": {"electrons_per_atom": 6.5, "centre_eV": -3.66, "lower_mark_eV": -5.4, "upper_mark_eV": -1.4}, "Ni 3d": {"electrons_per_atom": 8.9, "centre_eV": -2.09, "lower_mark_eV": -3.9, "upper_mark_eV": -1.0}, "Ir 5d": {"electrons_per_atom": 8.4, "centre_eV": -3.06, "lower_mark_eV": -5.9, "upper_mark_eV": -1.0}, "Zn 3d": {"electrons_per_atom": 9.9, "centre_eV": -7.37, "lower_mark_eV": -7.6, "upper_mark_eV": -6.3}}, "states_at_the_fermi_level_per_eV_per_atom": 0.36, "mean_states_per_eV_per_atom_in_ranges_from_the_fermi_level": {"−1.5 to 0 eV": 0.98, "−0.3 to 0 eV": 0.41, "0 to 0.3 eV": 0.36, "0 to 1.5 eV": 0.67}, "shares_at_the_fermi_level_percent": {"Ni 3d": 31, "Fe 3d": 24, "Ir 5d": 21, "Zn 3d": 1, "the rest": 23}, "states_at_the_fermi_level_per_eV_per_atom_of_its_element": {"Fe 3d": 0.35, "Ni 3d": 0.44, "Ir 5d": 0.3, "Zn 3d": 0.011}}, "ground_state": {"method": "r²SCAN", "program": "our DFT code", "energy_above_hull_meV_per_atom": 10, "magnetic_order": "ferromagnetic"}, "notes_on_the_results": {"notes": ["Within 1.5 eV of the Fermi level the density of states, per eV and atom and averaged over about 0.1 eV, is highest (1.96) at −1.15 eV. Within 1.5 eV of the Fermi level it is lowest (0.31) at −0.45 eV."]}, "run_times": {"this_property": ["Our DFT code, r²SCAN single point with density of states (4 atoms, 11×11×11 k-mesh, 21×21×21 k-mesh for the density of states, spin-polarised): 23 s on 16 vCPUs (AMD EPYC)."]}}